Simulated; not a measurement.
{"formula": "FeSbS", "space_group": "P2_1/c", "property": "band gap under pressure", "method": {"name": "r²SCAN, from cells of slightly less and more volume with the shape and atoms relaxed, at 0 K", "program": "dft", "known_error": "In our tests of r²SCAN on nine mostly stiff crystals without moments, the gap's dE/d ln V was on average 1.0 eV from the measured one and its dE/dP 7 meV per GPa, though a soft crystal's error per GPa can be many times that."}, "notes": ["The slopes leave out spin–orbit coupling, which can change them."], "caution": "The crystal's structure or ground state is in some doubt; see the notes after the results.", "structure": {"cell": {"a": 6.018, "b": 5.908, "c": 5.996, "beta": 112.19}, "sites": [["Fe", "4e", 0.1986, 0.0169, 0.1972], ["Sb", "4e", 0.3527, 0.6319, 0.1305], ["S", "4e", 0.1415, 0.137, 0.8288]], "relaxed_in": "r²SCAN", "starting_structure": "a measured one from the Crystallography Open Database"}, "values": {"gap_slope_with_pressure_meV_per_GPa": 9.1, "gap_slope_with_log_volume_eV": -1.17, "least_direct_gap_slope_with_log_volume_eV": -1.19, "hydrostatic_bulk_modulus_GPa": 128}, "ground_state": {"method": "r²SCAN", "program": "dft", "energy_above_hull_meV_per_atom": 114, "band_gap_eV": 0.84, "band_gap_with_spin_orbit_eV": 0.84, "magnetic_order": "none"}, "notes_on_the_results": {"notes": ["With 2% less and more volume (steps of 0.02 in ln V), and the shape and atoms relaxed, the pressure changes by +2.69 and −2.44 GPa, which is a bulk modulus of 128 GPa. Each 1% of volume changes a by 0.33%, b by 0.32% and c by 0.31%, and the angles too.", "The r²SCAN gap changes by +24 meV when squeezed and by −22 meV when stretched, so dE/d ln V is −1.17 eV and dE/dP is 9.1 meV per GPa.", "The least direct gap changes by +25 meV when squeezed and by −23 meV when stretched, so its dE/d ln V is −1.19 eV and its dE/dP is 9.3 meV per GPa.", "The remaining notes are on the crystal's structure and ground state.", "Without spin–orbit coupling, a narrow gap in r²SCAN of a compound of Sb, Te, Hg or Tl can be too wide as well as too narrow."]}, "run_times": {"this_property": ["r²SCAN relaxation in a fixed cell, 7 runs (12 atoms, 192 k-points): from 9 s (1 step) to 22 s (4 steps) on 16 vCPUs (AMD EPYC), summing to 1.8 min.", "r²SCAN single point with band energies, 3 runs (12 atoms, bands at 55 k-points): from 6 s (128 k-points) to 8 s (120 k-points) on 16 vCPUs (AMD EPYC), summing to 20 s.", "Together these used 34 vCPU-minutes."]}}